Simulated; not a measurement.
{"formula": "Cu7ZnAl4", "space_group": "P-1", "property": "Bader charges", "method": {"name": "r²SCAN, with Bader's analysis of the density", "program": "our DFT code", "known_error": "In our tests on over 100 crystals, our DFT code's and VASP's mean charges of an element differed by 0.01 e in the median, and by about 0.3 e at most, in perchlorates, where our DFT code's match a calculation with all the electrons."}, "notes": ["Sites are numbered by element in the order of the structure's list, and are given only where an element's atoms differ by 0.05 e or more.", "A Bader charge is not an oxidation state: in a salt it's usually smaller, and in an alloy it also counts how the atoms share the space.", "Our own script averages the atoms' charges, and gives any maximum of the density on a bond between two like atoms of a non-metal or metalloid to those atoms.", "Electrons between the atoms, as in an electride, count as an atom's unless the density has a maximum there."], "values": {"mean_charges_e": {"Cu": -0.75, "Zn": -0.13, "Al": 1.35}, "charges_of_unlike_sites_e": {"Cu1": -0.49, "Cu2": -0.94, "Cu3": -0.56, "Cu4": -0.88}, "mean_basin_volumes_Å3": {"Cu": 14.8, "Zn": 13.6, "Al": 8.5}}, "structure": {"cell": {"a": 5.076, "b": 5.305, "c": 6.111, "alpha": 75.65, "beta": 81.79, "gamma": 72.32}, "sites": [["Cu", "1a", 0, 0, 0], ["Cu", "2i", 0.1762, 0.3262, 0.6653], ["Cu", "2i", 0.252, 0.505, 0.9854], ["Cu", "2i", 0.4028, 0.8394, 0.6529], ["Zn", "1d", 0.5, 0, 0], ["Al", "2i", 0.0886, 0.1892, 0.324], ["Al", "2i", 0.3292, 0.6473, 0.3238]], "relaxed_in": "r²SCAN", "starting_structure": "a calculated one from the Alexandria database"}, "ground_state": {"method": "r²SCAN", "program": "our DFT code", "energy_above_hull_meV_per_atom": 48, "magnetic_order": "none"}, "run_times": {"this_property": ["Our DFT code, r²SCAN single point with Bader charges (12 atoms, 616 k-points): 33 s on 16 vCPUs (AMD EPYC)."]}}